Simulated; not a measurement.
{"formula": "HfNiSn", "space_group": "F-43m", "property": "phonon spectrum", "method": {"name": "harmonic phonons by finite displacements in r²SCAN", "program": "The DFT code for the forces and phonopy 4.13 for the interpolation, with our own scripts for the force constants and sums", "known_error": "In our tests of r²SCAN on insulators without moments, the highest optical frequency at Γ, without any longitudinal shift, was typically 1.3% from the measured one (91 crystals) and the entropy at 298 K 1.2% (62), with nine in ten within about 6 and 4%, but one soft polar mode was 30% too low."}, "notes": ["The force constants are from frozen waves at 6 distinct wavevectors, on a superlattice that is at least 12 Å across.", "The LO–TO splitting is from Born charges and ε∞ found by perturbation theory with r²SCAN.", "The optical frequencies at Γ are without the shift of the longitudinal modes.", "The sums over the modes are given whether or not the crystal survives to each temperature, and leave out anharmonicity and thermal expansion.", "An instability between the calculated wavevectors could be missed, as could a weak one to a uniform strain.", "The Debye temperature is that of a Debye spectrum with the same mean frequency, and can lie far from the usual one, which rests on the sound waves.", "The dispersion's lines are in the reciprocal axes of the conventional cell, and run from Γ up to the wave that doubles the primitive cell. A point with * is interpolated, which is least sure for the lowest branches, and can make a real mode imaginary. At ζ = 0 the longitudinal modes have their shift for that direction.", "The values leave out spin–orbit coupling.", "The remaining notes are on the crystal's structure and ground state.", "In an intermetallic compound, boride, carbide or silicide of a transition metal, the gap in r²SCAN can be too wide as well as too narrow."], "caution": "The crystal's structure or ground state is in some doubt; see the notes after the results.", "values": {"has_imaginary_modes": false, "highest_frequency_cm-1": 254, "optical_frequencies_at_gamma_cm-1": [172, 172, 172, 228, 228, 228], "highest_longitudinal_frequency_at_gamma_cm-1": 254, "frequencies_at_zone_boundary_cm-1": {"X": [86, 98, 98, 161, 161, 200, 221, 221, 237], "L": [107, 107, 144, 144, 145, 169, 225, 225, 233]}, "dispersion_cm-1": {"(ζ, 0, 0)": {"ζ = 0": [0, 0, 0, 172, 172, 174, 228, 228, 254], "ζ = 1/4*": [36, 36, 67, 165, 172, 172, 227, 227, 254], "ζ = 1/2": [67, 67, 117, 150, 169, 169, 224, 224, 251], "ζ = 3/4*": [90, 90, 101, 164, 164, 180, 222, 222, 244], "ζ = 1": [86, 98, 98, 161, 161, 200, 221, 221, 237]}, "(ζ, ζ, 0)": {"ζ = 0": [0, 0, 0, 172, 172, 174, 228, 228, 254], "ζ = 1/4*": [51, 56, 89, 163, 164, 173, 226, 228, 250], "ζ = 1/2": [85, 106, 134, 143, 158, 175, 221, 225, 240], "ζ = 3/4*": [89, 109, 111, 150, 167, 193, 217, 222, 236], "ζ = 1": [86, 98, 98, 161, 161, 200, 221, 221, 237]}, "(ζ, ζ, ζ)": {"ζ = 0": [0, 0, 0, 172, 172, 174, 228, 228, 254], "ζ = 1/8*": [34, 34, 56, 170, 170, 172, 228, 228, 253], "ζ = 1/4*": [65, 65, 106, 163, 163, 167, 227, 227, 247], "ζ = 3/8*": [93, 93, 139, 152, 152, 164, 226, 226, 239], "ζ = 1/2": [107, 107, 144, 144, 145, 169, 225, 225, 233]}}, "density_of_states": {"bin_width_cm-1": 20, "percent_of_modes": [0, 0, 1, 3, 13, 10, 6, 12, 17, 4, 3, 25, 5]}, "mean_frequency_cm-1": 164, "mean_frequency_by_element_cm-1": {"Hf": 126, "Ni": 211, "Sn": 154}, "debye_temperature_of_the_mean_frequency_K": 315, "widest_gap_cm-1": 14, "branch_groups": [{"branches": 6, "range_cm-1": [0, 200], "kinetic_energy_percent": {"Hf": 47, "Sn": 43}}, {"branches": 3, "range_cm-1": [214, 254], "kinetic_energy_percent": {"Ni": 80, "Sn": 15}}], "zero_point_energy_meV_per_atom": 30.5, "vibrational_free_energy_meV_per_atom": {"50 K": 30, "100 K": 27, "200 K": 8, "298 K": -21, "600 K": -154, "1000 K": -390}, "vibrational_entropy_J_per_K_mol_atoms": {"50 K": 2.8, "100 K": 10.6, "200 K": 24.0, "298 K": 33.2, "600 K": 50.1, "1000 K": 62.7}, "isochoric_heat_capacity_J_per_K_mol_atoms": {"50 K": 6.7, "100 K": 16.0, "200 K": 22.0, "298 K": 23.6, "600 K": 24.6, "1000 K": 24.8}, "isochoric_specific_heat_at_298_K_J_per_g_K": 0.199, "mean_on_site_force_constant_N_per_m": {"Hf": 186, "Ni": 160, "Sn": 181}, "rms_displacement_along_one_axis_at_298_K_Å": {"Hf": 0.062, "Ni": 0.065, "Sn": 0.063}, "rms_displacement_along_one_axis_at_0_K_Å": {"Hf": 0.029, "Ni": 0.038, "Sn": 0.032}}, "structure": {"cell": {"a": 6.077}, "sites": [["Hf", "4a", 0, 0, 0], ["Ni", "4c", 0.25, 0.25, 0.25], ["Sn", "4b", 0.5, 0.5, 0.5]], "relaxed_in": "r²SCAN", "starting_structure": "a calculated one from the Materials Project"}, "ground_state": {"method": "r²SCAN", "program": "dft", "energy_above_hull_meV_per_atom": 0, "magnetic_order": "none"}, "notes_on_the_results": {"notes": ["The zone's boundary is listed only where a wave doubles the cell. The softest mode there has 66% of its kinetic energy on Hf and 34% on Sn, and moves the atoms mostly along the wavevector. Hf moves furthest.", "The remaining notes are on the crystal's structure and ground state.", "Learned potentials relaxed some other structures of this formula and put them higher, and DFT didn't calculate them, so one may still be lower."]}, "run_times": {"this_property": ["r²SCAN single point, 3 runs (3 atoms, 1,024 k-points): 10 to 32 s each on 4 vCPUs (AMD EPYC), summing to 74 s.", "r²SCAN single point, 12 runs: from 16 s (6 atoms, 512 k-points) to 37 s (12 atoms, 256 k-points) on 16 vCPUs (AMD EPYC), summing to 4.9 min.", "r²SCAN DFPT permittivity and Born charges with their ground state (3 atoms, 7×7×7 k-mesh, further k-points of its own for the field's response): 21 s on 4 vCPUs (AMD EPYC).", "phonopy, phonon spectrum and thermal properties from given force constants (3 atoms): 2 s on 4 vCPUs (AMD EPYC).", "phonopy, phonon density of states from given force constants (3 atoms): 1 s on 4 vCPUs (AMD EPYC).", "phonopy, phonon dispersion from given force constants (3 atoms): 2 s on 4 vCPUs (AMD EPYC).", "Together these used 85 vCPU-minutes."]}}